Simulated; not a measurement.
{"formula": "BaZnTiSe4", "space_group": "P4/nbm", "property": "band gap under pressure", "method": {"name": "r²SCAN+rVV10, from cells of slightly less and more volume with the shape and atoms relaxed, at 0 K", "program": "dft", "known_error": "In our tests of r²SCAN on nine mostly stiff crystals without moments, the gap's dE/d ln V was on average 1.0 eV from the measured one and its dE/dP 7 meV per GPa, though a soft crystal's error per GPa can be many times that."}, "notes": ["The remaining notes are on the crystal's structure and ground state.", "The gap in r²SCAN+rVV10 is typically 20 to 30% too narrow, by our tests."], "structure": {"origin_choice": 2, "cell": {"a": 8.209, "c": 6.042}, "sites": [["Ba", "2a", 0.25, 0.25, 0], ["Zn", "2d", 0.75, 0.25, 0.5], ["Ti", "2c", 0.75, 0.25, 0], ["Se", "8m", 0.0866, 0.9134, 0.2422]], "relaxed_in": "r²SCAN+rVV10", "starting_structure": "a calculated one, made by putting other elements into a structure from the Materials Project or the Crystallography Open Database and relaxing it with the learned potential PET-OMat"}, "values": {"gap_slope_with_pressure_meV_per_GPa": -37.3, "gap_slope_with_log_volume_eV": 1.17, "least_direct_gap_slope_with_log_volume_eV": 2.2, "hydrostatic_bulk_modulus_GPa": 31.4}, "ground_state": {"method": "r²SCAN+rVV10", "program": "dft", "energy_above_hull_meV_per_atom": 47, "band_gap_eV": 1.94, "magnetic_order": "none"}, "notes_on_the_results": {"notes": ["With 2% less and more volume (steps of 0.02 in ln V), and the shape and atoms relaxed, the pressure changes by +0.66 and −0.60 GPa, which is a bulk modulus of 31.4 GPa. Each 1% of volume changes a by 0.37% and c by 0.25%.", "The r²SCAN+rVV10 gap changes by −24 meV when squeezed and by +23 meV when stretched, so dE/d ln V is 1.17 eV and dE/dP is −37.3 meV per GPa.", "The least direct gap changes by −46 meV when squeezed and by +42 meV when stretched, so its dE/d ln V is 2.20 eV and its dE/dP is −70.2 meV per GPa."]}, "run_times": {"this_property": ["r²SCAN+rVV10 relaxation in a fixed cell, 5 runs (14 atoms, 96 k-points): from 8 s (2 steps) to 17 s (4 steps) on 16 vCPUs (AMD EPYC), summing to 62 s.", "r²SCAN+rVV10 single point with band energies, 2 runs (14 atoms, 24 k-points, bands at 22 k-points): 22 to 23 s each on 4 vCPUs (AMD EPYC).", "r²SCAN+rVV10 single point with band energies (14 atoms, 24 k-points, bands at 31 k-points): 8 s on 16 vCPUs (AMD EPYC).", "Together these used 22 vCPU-minutes."]}}